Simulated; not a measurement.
{"series": "Core levels of the products of the adsorption of Hf(NMe2)4 on hydroxylated HfO₂", "what_changes": "its form and face", "about": "These values are gathered from the members' own records, and the series may have further members that aren't given here. A pair of members is compared in the methods that have both. The methods disagree on it if two put it in opposite orders, each by more than any stated margin, and it's otherwise too close to tell if one is within that margin. Signs are counted likewise. A percentage is null where the mean size is within the margin. Agreement between methods doesn't show that they're right.", "quantities": [{"quantity": "Hf 4f7/2 binding energy from the clean face's vacuum level, in eV", "methods_and_checks": ["Plane-wave PAW DFT in VASP 6.6.1, as the difference of total energies with and without a core hole, corrected on a surface for the hole's periodic images. Each functional takes the same structure, which r²SCAN+rVV10 in our DFT code relaxed, mostly from a learned potential's proposal. Each element's binding energies are tied to one measured line, so the functionals' agreement on their size shows little, and it's their changes between members that test them. The runs have a frozen core, and on our test molecules r²SCAN's 2p shifts of Al, Si, P and S were on average 6 to 7% larger than all-electron PySCF's, by up to 0.6 eV, and some metals' were off by as large a share or more. A small shift whose initial- and final-state parts nearly cancel can be off by a larger one. A member with unlike atoms of an element gives the sort that its note names. Unless the quantity names an element, that atom can be of another element from one member to the next, as the one that binds comes first. Outside metals each face has its own zero, its vacuum level, so a change of binding energy between faces includes that of their potentials, and spectra wouldn't show it as it stands. Members can differ in their site and coverage, and their own records have the known errors."], "members": [{"member": "hydroxylated monoclinic HfO₂(-111), with 2.3 terminal OH and 2.3 bridging OH per nm²", "note": "4f7/2 of Hf in C6H18HfN3, bonded to 3 N, and to 2 O of the surface; its sort is unchecked against measurements", "r²SCAN": 20.59, "HSE06": 20.57, "PBEsol": 20.28}, {"member": "hydroxylated monoclinic HfO₂(001), with 7.6 bridging OH per nm²", "note": "4f7/2 of Hf in C8H25HfN4, bonded to 4 N, and to 2 O of the surface; its sort is unchecked against measurements", "r²SCAN": 21.1, "HSE06": 21.13, "PBEsol": 20.72}, {"member": "amorphous HfO₂ with 6.7 OH per nm²", "note": "4f7/2 of Hf in C8H25HfN4, bonded to 4 N, and to 2 O of the surface; its sort is unchecked against measurements", "r²SCAN": 20.57, "HSE06": 20.6, "PBEsol": 20.19}], "agreement": {"margin": 0.1, "all methods": {"on_each_member's_sign": {"agree": 3, "disagree": 0}, "on_each_pair's_order": {"agree": 2, "disagree": 0, "too_close_to_tell": 1}}, "HSE06 against r²SCAN": {"on_each_member's_sign": {"agree": 3, "disagree": 0}, "on_each_pair's_order": {"agree": 2, "disagree": 0, "too_close_to_tell": 1}, "mean_difference": 0.0133, "mean_absolute_difference_as_percent_of_the_mean_size": 0.1, "mean_absolute_difference_in_changes_between_members_as_percent_of_their_mean_size": 9.4}, "PBEsol against r²SCAN": {"on_each_member's_sign": {"agree": 3, "disagree": 0}, "on_each_pair's_order": {"agree": 2, "disagree": 0, "too_close_to_tell": 1}, "mean_difference": -0.357, "mean_absolute_difference_as_percent_of_the_mean_size": 1.7, "mean_absolute_difference_in_changes_between_members_as_percent_of_their_mean_size": 13.2}}}, {"quantity": "shift from free Hf(NMe2)4's Hf bonded to 4 N, in eV", "methods_and_checks": ["Plane-wave PAW DFT in VASP 6.6.1, as the difference of total energies with and without a core hole, corrected on a surface for the hole's periodic images. Each functional takes the same structure, which r²SCAN+rVV10 in our DFT code relaxed, mostly from a learned potential's proposal. Each element's binding energies are tied to one measured line, so the functionals' agreement on their size shows little, and it's their changes between members that test them. The runs have a frozen core, and on our test molecules r²SCAN's 2p shifts of Al, Si, P and S were on average 6 to 7% larger than all-electron PySCF's, by up to 0.6 eV, and some metals' were off by as large a share or more. A small shift whose initial- and final-state parts nearly cancel can be off by a larger one. A member with unlike atoms of an element gives the sort that its note names. Unless the quantity names an element, that atom can be of another element from one member to the next, as the one that binds comes first. Outside metals each face has its own zero, its vacuum level, so a change of binding energy between faces includes that of their potentials, and spectra wouldn't show it as it stands. Members can differ in their site and coverage, and their own records have the known errors."], "members": [{"member": "hydroxylated monoclinic HfO₂(-111), with 2.3 terminal OH and 2.3 bridging OH per nm²", "note": "4f7/2 of Hf in C6H18HfN3, bonded to 3 N, and to 2 O of the surface; counted from free Hf(NMe2)4's Hf bonded to 4 N; its sort is unchecked against measurements", "r²SCAN": 0.39, "HSE06": 0.38, "PBEsol": 0.36}, {"member": "hydroxylated monoclinic HfO₂(001), with 7.6 bridging OH per nm²", "note": "4f7/2 of Hf in C8H25HfN4, bonded to 4 N, and to 2 O of the surface; counted from free Hf(NMe2)4's Hf bonded to 4 N; its sort is unchecked against measurements", "r²SCAN": 0.9, "HSE06": 0.94, "PBEsol": 0.8}, {"member": "amorphous HfO₂ with 6.7 OH per nm²", "note": "4f7/2 of Hf in C8H25HfN4, bonded to 4 N, and to 2 O of the surface; counted from free Hf(NMe2)4's Hf bonded to 4 N; its sort is unchecked against measurements", "r²SCAN": 0.38, "HSE06": 0.41, "PBEsol": 0.27}], "agreement": {"margin": 0.1, "all methods": {"on_each_member's_sign": {"agree": 3, "disagree": 0}, "on_each_pair's_order": {"agree": 2, "disagree": 0, "too_close_to_tell": 1}}, "HSE06 against r²SCAN": {"on_each_member's_sign": {"agree": 3, "disagree": 0}, "on_each_pair's_order": {"agree": 2, "disagree": 0, "too_close_to_tell": 1}, "mean_difference": 0.02, "mean_absolute_difference_as_percent_of_the_mean_size": 4.8, "mean_absolute_difference_in_changes_between_members_as_percent_of_their_mean_size": 9.6}, "PBEsol against r²SCAN": {"on_each_member's_sign": {"agree": 3, "disagree": 0}, "on_each_pair's_order": {"agree": 2, "disagree": 0, "too_close_to_tell": 1}, "mean_difference": -0.08, "mean_absolute_difference_as_percent_of_the_mean_size": 14.4, "mean_absolute_difference_in_changes_between_members_as_percent_of_their_mean_size": 15.4}}}, {"quantity": "N 1s binding energy from the clean face's vacuum level, in eV", "methods_and_checks": ["Plane-wave PAW DFT in VASP 6.6.1, as the difference of total energies with and without a core hole, corrected on a surface for the hole's periodic images. Each functional takes the same structure, which r²SCAN+rVV10 in our DFT code relaxed, mostly from a learned potential's proposal. Each element's binding energies are tied to one measured line, so the functionals' agreement on their size shows little, and it's their changes between members that test them. The runs have a frozen core, and on our test molecules r²SCAN's 2p shifts of Al, Si, P and S were on average 6 to 7% larger than all-electron PySCF's, by up to 0.6 eV, and some metals' were off by as large a share or more. A small shift whose initial- and final-state parts nearly cancel can be off by a larger one. A member with unlike atoms of an element gives the sort that its note names. Unless the quantity names an element, that atom can be of another element from one member to the next, as the one that binds comes first. Outside metals each face has its own zero, its vacuum level, so a change of binding energy between faces includes that of their potentials, and spectra wouldn't show it as it stands. Members can differ in their site and coverage, and their own records have the known errors."], "members": [{"member": "hydroxylated monoclinic HfO₂(-111), with 2.3 terminal OH and 2.3 bridging OH per nm²", "note": "1s of N in C6H18HfN3, bonded to 2 C and Hf, and to Hf of the surface; its sort is unchecked against measurements", "r²SCAN": 403.06, "HSE06": 403.16, "PBEsol": 403.2}, {"member": "hydroxylated monoclinic HfO₂(001), with 7.6 bridging OH per nm²", "note": "1s of N in C8H25HfN4, bonded to 2 C and Hf, and to Hf of the surface; its sort is unchecked against measurements", "r²SCAN": 402.88, "HSE06": 402.99, "PBEsol": 403.01}, {"member": "amorphous HfO₂ with 6.7 OH per nm²", "note": "1s of N in C8H25HfN4, bonded to 2 C and Hf, and to Hf of the surface; its sort is unchecked against measurements", "r²SCAN": 402.43, "HSE06": 402.55, "PBEsol": 402.54}], "agreement": {"margin": 0.1, "all methods": {"on_each_member's_sign": {"agree": 3, "disagree": 0}, "on_each_pair's_order": {"agree": 3, "disagree": 0}}, "HSE06 against r²SCAN": {"on_each_member's_sign": {"agree": 3, "disagree": 0}, "on_each_pair's_order": {"agree": 3, "disagree": 0}, "mean_difference": 0.11, "mean_absolute_difference_as_percent_of_the_mean_size": 0.0, "mean_absolute_difference_in_changes_between_members_as_percent_of_their_mean_size": 3.2}, "PBEsol against r²SCAN": {"on_each_member's_sign": {"agree": 3, "disagree": 0}, "on_each_pair's_order": {"agree": 3, "disagree": 0}, "mean_difference": 0.127, "mean_absolute_difference_as_percent_of_the_mean_size": 0.0, "mean_absolute_difference_in_changes_between_members_as_percent_of_their_mean_size": 4.8}}}, {"quantity": "shift from free Hf(NMe2)4's N bonded to 2 C and Hf, in eV", "methods_and_checks": ["Plane-wave PAW DFT in VASP 6.6.1, as the difference of total energies with and without a core hole, corrected on a surface for the hole's periodic images. Each functional takes the same structure, which r²SCAN+rVV10 in our DFT code relaxed, mostly from a learned potential's proposal. Each element's binding energies are tied to one measured line, so the functionals' agreement on their size shows little, and it's their changes between members that test them. The runs have a frozen core, and on our test molecules r²SCAN's 2p shifts of Al, Si, P and S were on average 6 to 7% larger than all-electron PySCF's, by up to 0.6 eV, and some metals' were off by as large a share or more. A small shift whose initial- and final-state parts nearly cancel can be off by a larger one. A member with unlike atoms of an element gives the sort that its note names. Unless the quantity names an element, that atom can be of another element from one member to the next, as the one that binds comes first. Outside metals each face has its own zero, its vacuum level, so a change of binding energy between faces includes that of their potentials, and spectra wouldn't show it as it stands. Members can differ in their site and coverage, and their own records have the known errors."], "members": [{"member": "hydroxylated monoclinic HfO₂(-111), with 2.3 terminal OH and 2.3 bridging OH per nm²", "note": "1s of N in C6H18HfN3, bonded to 2 C and Hf, and to Hf of the surface; counted from free Hf(NMe2)4's N bonded to 2 C and Hf; its sort is unchecked against measurements", "r²SCAN": 0.1, "HSE06": 0.16, "PBEsol": 0.07}, {"member": "hydroxylated monoclinic HfO₂(001), with 7.6 bridging OH per nm²", "note": "1s of N in C8H25HfN4, bonded to 2 C and Hf, and to Hf of the surface; counted from free Hf(NMe2)4's N bonded to 2 C and Hf; its sort is unchecked against measurements", "r²SCAN": -0.08, "HSE06": -0.01, "PBEsol": -0.12}, {"member": "amorphous HfO₂ with 6.7 OH per nm²", "note": "1s of N in C8H25HfN4, bonded to 2 C and Hf, and to Hf of the surface; counted from free Hf(NMe2)4's N bonded to 2 C and Hf; its sort is unchecked against measurements", "r²SCAN": -0.53, "HSE06": -0.45, "PBEsol": -0.59}], "agreement": {"margin": 0.1, "all methods": {"on_each_member's_sign": {"agree": 1, "disagree": 0, "too_close_to_tell": 2}, "on_each_pair's_order": {"agree": 3, "disagree": 0}}, "HSE06 against r²SCAN": {"on_each_member's_sign": {"agree": 1, "disagree": 0, "too_close_to_tell": 2}, "on_each_pair's_order": {"agree": 3, "disagree": 0}, "mean_difference": 0.07, "mean_absolute_difference_as_percent_of_the_mean_size": 29.6, "mean_absolute_difference_in_changes_between_members_as_percent_of_their_mean_size": 3.2}, "PBEsol against r²SCAN": {"on_each_member's_sign": {"agree": 1, "disagree": 0, "too_close_to_tell": 2}, "on_each_pair's_order": {"agree": 3, "disagree": 0}, "mean_difference": -0.0433, "mean_absolute_difference_as_percent_of_the_mean_size": 18.3, "mean_absolute_difference_in_changes_between_members_as_percent_of_their_mean_size": 4.8}}}, {"quantity": "C 1s binding energy from the clean face's vacuum level, in eV", "methods_and_checks": ["Plane-wave PAW DFT in VASP 6.6.1, as the difference of total energies with and without a core hole, corrected on a surface for the hole's periodic images. Each functional takes the same structure, which r²SCAN+rVV10 in our DFT code relaxed, mostly from a learned potential's proposal. Each element's binding energies are tied to one measured line, so the functionals' agreement on their size shows little, and it's their changes between members that test them. The runs have a frozen core, and on our test molecules r²SCAN's 2p shifts of Al, Si, P and S were on average 6 to 7% larger than all-electron PySCF's, by up to 0.6 eV, and some metals' were off by as large a share or more. A small shift whose initial- and final-state parts nearly cancel can be off by a larger one. A member with unlike atoms of an element gives the sort that its note names. Unless the quantity names an element, that atom can be of another element from one member to the next, as the one that binds comes first. Outside metals each face has its own zero, its vacuum level, so a change of binding energy between faces includes that of their potentials, and spectra wouldn't show it as it stands. Members can differ in their site and coverage, and their own records have the known errors."], "members": [{"member": "hydroxylated monoclinic HfO₂(-111), with 2.3 terminal OH and 2.3 bridging OH per nm²", "note": "1s of C in C6H18HfN3, bonded to 3 H and N; its sort is unchecked against measurements", "r²SCAN": 290.63, "HSE06": 290.66, "PBEsol": 290.6}, {"member": "hydroxylated monoclinic HfO₂(001), with 7.6 bridging OH per nm²", "note": "1s of C in C8H25HfN4, bonded to 3 H and N; the mean of 2 at 290.01 and 6 at 291.04 in r²SCAN; its sort is unchecked against measurements", "r²SCAN": 290.78, "HSE06": 290.83, "PBEsol": 290.71}, {"member": "amorphous HfO₂ with 6.7 OH per nm²", "note": "1s of C in C8H25HfN4, bonded to 3 H and N; its sort is unchecked against measurements", "r²SCAN": 290.31, "HSE06": 290.36, "PBEsol": 290.25}], "agreement": {"margin": 0.1, "all methods": {"on_each_member's_sign": {"agree": 3, "disagree": 0}, "on_each_pair's_order": {"agree": 3, "disagree": 0}}, "HSE06 against r²SCAN": {"on_each_member's_sign": {"agree": 3, "disagree": 0}, "on_each_pair's_order": {"agree": 3, "disagree": 0}, "mean_difference": 0.0433, "mean_absolute_difference_as_percent_of_the_mean_size": 0.0, "mean_absolute_difference_in_changes_between_members_as_percent_of_their_mean_size": 4.3}, "PBEsol against r²SCAN": {"on_each_member's_sign": {"agree": 3, "disagree": 0}, "on_each_pair's_order": {"agree": 3, "disagree": 0}, "mean_difference": -0.0533, "mean_absolute_difference_as_percent_of_the_mean_size": 0.0, "mean_absolute_difference_in_changes_between_members_as_percent_of_their_mean_size": 8.5}}}, {"quantity": "shift from free Hf(NMe2)4's C bonded to 3 H and N, in eV", "methods_and_checks": ["Plane-wave PAW DFT in VASP 6.6.1, as the difference of total energies with and without a core hole, corrected on a surface for the hole's periodic images. Each functional takes the same structure, which r²SCAN+rVV10 in our DFT code relaxed, mostly from a learned potential's proposal. Each element's binding energies are tied to one measured line, so the functionals' agreement on their size shows little, and it's their changes between members that test them. The runs have a frozen core, and on our test molecules r²SCAN's 2p shifts of Al, Si, P and S were on average 6 to 7% larger than all-electron PySCF's, by up to 0.6 eV, and some metals' were off by as large a share or more. A small shift whose initial- and final-state parts nearly cancel can be off by a larger one. A member with unlike atoms of an element gives the sort that its note names. Unless the quantity names an element, that atom can be of another element from one member to the next, as the one that binds comes first. Outside metals each face has its own zero, its vacuum level, so a change of binding energy between faces includes that of their potentials, and spectra wouldn't show it as it stands. Members can differ in their site and coverage, and their own records have the known errors."], "members": [{"member": "hydroxylated monoclinic HfO₂(-111), with 2.3 terminal OH and 2.3 bridging OH per nm²", "note": "1s of C in C6H18HfN3, bonded to 3 H and N; counted from free Hf(NMe2)4's C bonded to 3 H and N (the mean of 8 such atoms, at 290.92 eV in r²SCAN, which lie from 290.85 to 290.98); its sort is unchecked against measurements", "r²SCAN": -0.29, "HSE06": -0.28, "PBEsol": -0.29}, {"member": "hydroxylated monoclinic HfO₂(001), with 7.6 bridging OH per nm²", "note": "1s of C in C8H25HfN4, bonded to 3 H and N; the mean of 2 at -0.91 and 6 at 0.12 in r²SCAN; counted from free Hf(NMe2)4's C bonded to 3 H and N (the mean of 8 such atoms, at 290.92 eV in r²SCAN, which lie from 290.85 to 290.98); its sort is unchecked against measurements", "r²SCAN": -0.14, "HSE06": -0.11, "PBEsol": -0.18}, {"member": "amorphous HfO₂ with 6.7 OH per nm²", "note": "1s of C in C8H25HfN4, bonded to 3 H and N; counted from free Hf(NMe2)4's C bonded to 3 H and N (the mean of 8 such atoms, at 290.92 eV in r²SCAN, which lie from 290.85 to 290.98); its sort is unchecked against measurements", "r²SCAN": -0.61, "HSE06": -0.58, "PBEsol": -0.64}], "agreement": {"margin": 0.1, "all methods": {"on_each_member's_sign": {"agree": 3, "disagree": 0}, "on_each_pair's_order": {"agree": 3, "disagree": 0}}, "HSE06 against r²SCAN": {"on_each_member's_sign": {"agree": 3, "disagree": 0}, "on_each_pair's_order": {"agree": 3, "disagree": 0}, "mean_difference": 0.0233, "mean_absolute_difference_as_percent_of_the_mean_size": 6.7, "mean_absolute_difference_in_changes_between_members_as_percent_of_their_mean_size": 4.3}, "PBEsol against r²SCAN": {"on_each_member's_sign": {"agree": 3, "disagree": 0}, "on_each_pair's_order": {"agree": 3, "disagree": 0}, "mean_difference": -0.0233, "mean_absolute_difference_as_percent_of_the_mean_size": 6.7, "mean_absolute_difference_in_changes_between_members_as_percent_of_their_mean_size": 8.5}}}, {"quantity": "shift from the substrate's own line, of a surface atom that the species has changed, in eV", "methods_and_checks": ["Plane-wave PAW DFT in VASP 6.6.1, as the difference of total energies with and without a core hole, corrected on a surface for the hole's periodic images. Each functional takes the same structure, which r²SCAN+rVV10 in our DFT code relaxed, mostly from a learned potential's proposal. Each element's binding energies are tied to one measured line, so the functionals' agreement on their size shows little, and it's their changes between members that test them. The runs have a frozen core, and on our test molecules r²SCAN's 2p shifts of Al, Si, P and S were on average 6 to 7% larger than all-electron PySCF's, by up to 0.6 eV, and some metals' were off by as large a share or more. A small shift whose initial- and final-state parts nearly cancel can be off by a larger one. A member with unlike atoms of an element gives the sort that its note names. Unless the quantity names an element, that atom can be of another element from one member to the next, as the one that binds comes first. Outside metals each face has its own zero, its vacuum level, so a change of binding energy between faces includes that of their potentials, and spectra wouldn't show it as it stands. Members can differ in their site and coverage, and their own records have the known errors."], "members": [{"member": "hydroxylated monoclinic HfO₂(-111), with 2.3 terminal OH and 2.3 bridging OH per nm²", "note": "4f7/2 of surface Hf bonded to 6 O, and to N of the species; its sort is unchecked against measurements", "r²SCAN": -0.03, "HSE06": 0.0, "PBEsol": -0.06}, {"member": "hydroxylated monoclinic HfO₂(001), with 7.6 bridging OH per nm²", "note": "4f7/2 of surface Hf bonded to 6 O, and to N of the species; its sort is unchecked against measurements", "r²SCAN": 0.05, "HSE06": 0.08, "PBEsol": 0.03}, {"member": "amorphous HfO₂ with 6.7 OH per nm²", "note": "4f7/2 of surface Hf bonded to 6 O, and to N of the species; its sort is unchecked against measurements", "r²SCAN": 0.47, "HSE06": 0.53, "PBEsol": 0.42}], "agreement": {"margin": 0.1, "all methods": {"on_each_member's_sign": {"agree": 1, "disagree": 0, "too_close_to_tell": 2}, "on_each_pair's_order": {"agree": 2, "disagree": 0, "too_close_to_tell": 1}}, "HSE06 against r²SCAN": {"on_each_member's_sign": {"agree": 1, "disagree": 0, "too_close_to_tell": 2}, "on_each_pair's_order": {"agree": 2, "disagree": 0, "too_close_to_tell": 1}, "mean_difference": 0.04, "mean_absolute_difference_as_percent_of_the_mean_size": 21.8, "mean_absolute_difference_in_changes_between_members_as_percent_of_their_mean_size": 6.0}, "PBEsol against r²SCAN": {"on_each_member's_sign": {"agree": 1, "disagree": 0, "too_close_to_tell": 2}, "on_each_pair's_order": {"agree": 2, "disagree": 0, "too_close_to_tell": 1}, "mean_difference": -0.0333, "mean_absolute_difference_as_percent_of_the_mean_size": 18.2, "mean_absolute_difference_in_changes_between_members_as_percent_of_their_mean_size": 6.0}}}]}